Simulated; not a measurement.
{"formula": "CsNa2GaF6", "space_group": "R3", "property": "refractive index and optical absorption", "method": {"name": "r²SCAN by independent particles, moved to HSE06's gap, without excitons, local fields, phonons or spin–orbit coupling", "program": "dft", "known_error": "In our tests on 54 crystals with direct gaps over 1.2 eV, it missed the refractive index measured below the gap by 3% on average, while Abbe numbers were about a quarter too high, and absorption near the edge was often only half the measured."}, "notes": ["The onsets rest on HSE06's gap, which is too narrow in such halides, and leave out excitons, which lower a real edge and so take back part of that error. In our tests on five, that gap lay from 1.5 eV under the measured edge of absorption to 0.3 above it.", "The remaining notes are on the crystal's structure and ground state.", "The gap of a halide in r²SCAN is typically 25 to 35% too narrow, by our tests."], "caution": "Some of these results are doubtful; see the notes after them.", "structure": {"cell": {"a": 5.835, "c": 15.842}, "sites": [["Cs", "3a", 0, 0, 0], ["Na", "3a", 0, 0, 0.2147], ["Na", "3a", 0, 0, 0.7359], ["Ga", "3a", 0, 0, 0.5386], ["F", "9b", 0.0473, 0.2969, 0.4757], ["F", "9b", 0.1469, 0.7704, 0.2822]], "relaxed_in": "r²SCAN", "starting_structure": "a calculated one from the Alexandria database"}, "values": {"refractive_index_at_long_wavelengths": 1.42, "electronic_permittivity": 2.01, "refractive_index_at_589_nm": 1.43, "refractive_index_at_589_nm_by_polarisation": {"across c": 1.43, "along c": 1.42}, "birefringence_at_long_wavelengths": 0.003, "birefringence_at_589_nm": 0.003, "abbe_number": 92, "onset_of_direct_absorption_at_1_per_μm_eV": 8.3, "onset_above_band_gap_eV": 0.24, "onset_of_direct_absorption_at_10_per_μm_eV": 8.93, "direct_absorption_at_589_nm_per_μm": 0, "efficiency_of_an_ideal_solar_cell_0.5_μm_thick_by_direct_absorption_percent": 0.0}, "ground_state": {"method": "r²SCAN", "program": "dft", "energy_above_hull_meV_per_atom": 75, "magnetic_order": "none"}, "notes_on_the_results": {"notes": ["Every transition is moved up by 1.35 eV, which makes the least direct gap 8.17 eV, as in HSE06. The band gap in HSE06 is 8.06 eV, and without phonons nothing is absorbed between the two.", "The transition across r²SCAN's least direct gap, at Γ, is weak: its Kane energy 2|p|²/m is 0.74 eV, as a mean over polarisations (1.1 across c and 0.00 along c). That is summed over the 2 transitions within about 0.03 eV of the lowest. The first transition at that point whose mean Kane energy is 1 eV or more lies 0.33 eV higher.", "The polarisations' onsets lie close together: their spread, from where one reaches 1 per μm to where all do, is 0.04 eV.", "Up to 15 eV, the mean ε₂, smoothed by 0.1 eV, has peaks of 1.2 at 10.6 eV and 1.6 at 12.4 eV.", "Spin–orbit coupling, which is left out, narrows the band gap by 0.05 eV, and may move the onsets by as much."]}, "run_times": {"this_property": ["HSE06 single point with band energies (10 atoms, 50 k-points, bands at 3 k-points): 17 s on 16 vCPUs (Intel Xeon).", "r²SCAN single point with independent-particle optics (10 atoms, 100 k-points, 79 bands, k·p interpolation between the k-points): 43 s on 4 vCPUs (Intel Xeon).", "r²SCAN single point with independent-particle optics (10 atoms, 100 k-points, 1 k-point for the optics, 25 empty bands): 22 s on 4 vCPUs (Intel Xeon).", "Together these used 8.9 vCPU-minutes."]}}